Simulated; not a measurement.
{"formula": "PbO", "space_group": "Aem2", "property": "spin–orbit splittings at the band edges", "method": {"name": "r²SCAN with spin–orbit coupling", "program": "dft", "known_error": "In our tests on 11 semiconductors with no atom heavier than tellurium, r²SCAN's split-off energies were typically 5% under the measured ones (in Carrier and Wei, arXiv:cond-mat/0403409), while its gaps are usually too narrow, and its spin splittings have had only one test against measurement (Sakano et al., arXiv:1205.3005)."}, "notes": ["The bands, and so the gap, were made self-consistent with spin–orbit coupling, with no atom moved.", "Coordinates of k are in the reciprocal axes of the conventional cell.", "The remaining notes are on the crystal's structure and ground state.", "The gap in r²SCAN+rVV10 is typically 20 to 30% too narrow, by our tests.", "With spin–orbit coupling a gap in r²SCAN+rVV10 is usually too narrow, so it needn't be nearer the real one than the gap without."], "caution": "The crystal's structure or ground state is in some doubt; see the notes after the results.", "structure": {"cell": {"a": 6.057, "b": 4.871, "c": 5.07}, "sites": [["Pb", "4c", 0.229, 0.25, 0], ["O", "4c", 0.1344, 0.25, 0.444]], "relaxed_in": "r²SCAN+rVV10", "starting_structure": "a calculated one from the Open Quantum Materials Database"}, "values": {"r²SCAN_gap_without_the_coupling_eV": 2.1, "r²SCAN_gap_with_the_coupling_eV": 1.91, "valence_top_at": "Γ", "conduction_bottom_at": "near k = (0.5, 0.38, 0.41)", "valence_spin_splitting_meV": 0, "valence_spin_splitting_coefficient_α_eV_Å": "under 0.05", "conduction_spin_splitting_meV": 170}, "measured": ["Measured on PbO (phase not stated): band gap 2.8 eV.", "Measured on PbO (α-PbO litharge, tetragonal, P4/nmm): band gap 1.92 eV.", "Measured on PbO (litharge (α, tetragonal), P4/nmm): band gap 1.9 eV."], "ground_state": {"method": "r²SCAN+rVV10", "program": "dft", "energy_above_hull_meV_per_atom": 36, "magnetic_order": "none"}, "notes_on_the_results": {"notes": ["Without the coupling, neither edge is a threefold level that lies clear of the other bands, so no split-off energy is given.", "Spins at the valence edge: the band's two branches lie within 1 meV of each other. Near Γ they have no splitting that is linear in k, or one with a coefficient under 0.05 eV Å. The fit gives about 0.027, which is too small to be resolved here.", "Spins at the conduction edge: the band's two branches lie 169 meV apart. The edge lies 0.192 Å⁻¹ from the zone-boundary point k = (0.5, 0.5, 0.5), where time reversal makes them meet, and 547 meV lower than the band there. That is more than the splitting, so the edge has been moved by something else, and no linear coefficient describes it. Close to that point the band's branches part by 2αk, with α of 4.73 eV Å roughly along [0 1 1], 0.54 roughly along [0 1 −1], and next to nothing at right angles to both, which doesn't count as the edge's.", "The remaining notes are on the crystal's structure and ground state.", "The crystal lies 36 meV per atom above another structure of this formula, a measured one (COD 9012701) in space group P4/nmm."]}, "run_times": {"this_property": ["r²SCAN single point, 2 runs (4 atoms): 5 s (128 k-points) and 8 s (480 k-points) on 4 vCPUs (AMD EPYC).", "r²SCAN single point with band energies, 4 runs (4 atoms, 128 k-points): from 6 s (bands at 20 k-points) to 9 s (bands at 146 k-points) on 4 vCPUs (AMD EPYC), summing to 28 s.", "r²SCAN+SOC single point with band energies (4 atoms, 128 k-points, with a search for the band edges over many further k-points): 17 s on 4 vCPUs (AMD EPYC).", "Together these used 3.9 vCPU-minutes."]}}